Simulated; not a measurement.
{"formula": "Y3P2Te", "space_group": "P-3m1", "property": "electric field gradients and quadrupole couplings", "method": {"name": "r²SCAN", "program": "dft", "known_error": "In our tests on 74 crystals, 83 quadrupole couplings of various elements lay typically 10% from the measured ones, and within 25% four times in five, though small ones can be far off."}, "notes": ["The gradients are for atoms at rest. Vzz is the tensor's principal value of largest size. A site's number counts its element's sites in the structure's order.", "Spin–orbit coupling is left out, which can move the gradients at and beside Te. In our tests it moved some heavy elements' by next to nothing, and Bi's in Bi₂Se₃ by over half."], "caution": "Some of these results are doubtful; see the notes after them.", "values": {"sites": {"Y1": {"Vzz_1e21_V_per_m2": -0.08, "asymmetry": 0.0}, "Y2": {"Vzz_1e21_V_per_m2": 1.01, "asymmetry": 0.0}, "P": {"Vzz_1e21_V_per_m2": 0.42, "asymmetry": 0.0, "Vzz_axis": "along c"}, "Te": {"Vzz_1e21_V_per_m2": 5.6, "asymmetry": 0.0}}}, "structure": {"cell": {"a": 4.094, "c": 10.291}, "sites": [["Y", "1a", 0, 0, 0], ["Y", "2d", "1/3", "2/3", 0.2987], ["P", "2d", "1/3", "2/3", 0.8419], ["Te", "1b", 0, 0, 0.5]], "relaxed_in": "r²SCAN", "starting_structure": "a calculated one from the Open Quantum Materials Database"}, "ground_state": {"method": "r²SCAN", "program": "dft", "energy_above_hull_meV_per_atom": 11, "magnetic_order": "none"}, "notes_on_the_results": {"notes": ["By Löwdin's projections, P's p orbital along the axis of Vzz holds 1.36 electrons, and the two across it 1.36 each on average. These counts move charge from anions to cations, so they compare only between sites with like neighbours, and to about 0.03 electron. In our tests an imbalance of under 0.2 electron followed the gradient poorly.", "At Y1, Y2 and Te, a coarser mesh of k-points may change the gradient by up to a quarter, or by 0.04 × 10²¹ V/m² where it is small.", "The remaining notes are on the crystal's structure and ground state.", "The crystal lies 11 meV per atom above another structure of this formula, one built by analogy with a form of Sc₃P₂Te, in space group P6_3/mmc."]}, "run_times": {"this_property": ["r²SCAN single point with electric field gradients (6 atoms, 3,087 k-points): 8 s on 16 vCPUs (AMD EPYC).", "r²SCAN single point with electric field gradients (6 atoms, 1,701 k-points): 15 s on 4 vCPUs (AMD EPYC).", "r²SCAN single point (6 atoms, 576 k-points): 10 s on 4 vCPUs (AMD EPYC).", "Together these used 3.8 vCPU-minutes."]}}